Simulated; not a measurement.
{"material": "amorphous SiO₂/largely crystalline HfO₂ with an oxide layer of 75% Be and 25% Ta", "family": "dipole layers between amorphous silica and largely crystalline hafnia", "design": {"dopant": "Be", "codopant": "Ta", "share": 25}, "added_cations_1e14_per_cm2": {"Be": 5.44, "Ta": 1.81}, "method": "Learned potentials made this structure. NEP89 quenched the two films, and PET-MAD relaxed them, and then, with every mass set to 25 u, melted the middle of the stack at 5000 K, held it at 3200 K for 4.5 ps, cooled it to 1400 K in 9 ps and then to 100 K, and relaxed it. r²SCAN at 500 eV (PAW, Γ point, dipole correction) then relaxed it for up to 12 steps, towards 0.12 eV/Å. Atoms tagged 0 stayed where the potentials put them, and those tagged 2 moved as one body. The undoped stacks' and crystalline oxides' values were calculated beforehand in the DFT code, with the same PAW files. A threshold shift is the vacuum step of a blank, which is the same stack with a layer of HfO₂, less this stack's.", "check_against_measurements": "This method missed its check: for six elements, differences between mean shifts were 0.32 V off, where 0.25 was allowed and predicting no change gives 0.44. That supports a large change's direction, and not its size. The other quantities are unchecked. No measured shift was compared for Be.", "limits": "There is no silicon channel, gate metal or fixed charge, and the layer was put at the interface by hand. The potentials have no explicit long-range electrostatics. PET-MAD's energies favour large dipoles more than r²SCAN's do, so it probably exaggerates differences between layers. The slab's free faces can set its gap. The melt's height is fixed by an assumed volume for each oxide, which the added thickness mostly repeats.", "note": "This is one small glass. Its step scatters from glass to glass by 0.6 to 1.2 V, depending on the layer, so only the mean of many is a prediction. A state's shares are as the DFT code divides it among the atoms, and another division would give other shares.", "zero_of_the_shifts": "The blank only adds HfO₂ to HfO₂, which should shift nothing, yet its vacuum step lies 0.26 ± 0.05 V from that of the stack with no layer, for an unknown cause. So the zero of these shifts is unsure by about that much, and those from the blank were mostly more negative than the measured ones.", "threshold_shift_of_all_cells_V": {"mean": 0.172, "standard_error": 0.075, "cells": 128, "mean_from_the_stack_with_no_layer": 0.437}, "r2SCAN": {"vacuum_step_hafnia_less_silica_eV": -1.766, "slab_gap_eV": 4.338, "highest_filled_state_shares": {"Si": 0.03, "O": 0.94, "Hf": 0.01, "Be": 0.02, "Ta": 0.0}, "lowest_empty_state_shares": {"Si": 0.0, "O": 0.39, "Hf": 0.56, "Be": 0.0, "Ta": 0.04}, "threshold_shift_V": -0.086, "largest_force_left_eV_per_angstrom": 0.772, "dopants": {"Be": {"effective_coordination_number": 3.36, "oxygen_bond_angstrom": 1.586, "share_of_its_oxygens_on_Si": 0.39, "share_of_its_oxygens_on_Hf": 0.67}, "Ta": {"effective_coordination_number": 4.72, "oxygen_bond_angstrom": 1.931, "share_of_its_oxygens_on_Si": 0.2, "share_of_its_oxygens_on_Hf": 0.8}}, "Si_O_Si_bridges": 43, "oxygens_on_one_Si": 10, "O_O_bonds": 0}, "structure_from_the_learned_potentials": {"cell_angstrom": [10.5, 10.5, 28.0], "elements": "Si Si Si O O O O O Si O O O O O O O O O Si O Si O O O Si O O O O O Si O Si O O Si Si O Si Si Si O O O Si O O O Si O O Si O Si Si O O O O O O O O Si O O O Si Si O Si Si Hf O O Hf Hf O Hf O O O O O O Hf O Hf O Hf Hf O O Hf Hf O O O O Hf O O Hf O O O O Hf Hf Hf O Hf O O O O O Hf O O O O O Hf O Hf Hf O Hf O O O Hf O Hf O O O O O Hf O O O O O O O Be O O Be O Be Ta O Be Be Be Ta O O O", "tags": "1010001100100101101101001010101101011000111101100110110100011001010110001221222122211212222212121222111211211122111121211121212211112222212111211111111111111111111", "positions_angstrom": [[5.348, 9.395, 10.422], [5.356, 6.507, 5.763], [5.474, 1.692, 9.116], [4.18, 5.397, 5.602], [1.628, 4.806, 5.531], [1.114, 8.47, 7.697], [4.742, 2.641, 10.192], [4.672, 4.13, 12.401], [8.049, 5.33, 5.975], [6.78, 2.412, 8.428], [8.633, 10.053, 11.652], [6.089, 2.103, 5.911], [2.906, 4.525, 7.826], [2.554, 2.742, 11.873], [0.042, 10.028, 5.898], [0.117, 1.396, 12.379], [4.702, 6.86, 12.518], [6.75, 5.894, 5.17], [2.85, 5.618, 9.086], [3.704, 9.296, 10.468], [1.043, 8.726, 6.105], [5.708, 8.11, 9.508], [2.514, 9.02, 5.546], [9.442, 9.755, 8.231], [0.269, 1.898, 9.32], [4.476, 9.098, 7.449], [2.168, 8.197, 12.386], [7.927, 3.803, 6.483], [2.371, 0.124, 12.128], [8.487, 1.21, 6.68], [0.23, 4.734, 10.238], [1.445, 1.128, 10.101], [0.017, 8.71, 8.855], [0.112, 4.598, 11.831], [3.513, 2.834, 5.889], [1.609, 1.48, 11.659], [9.085, 1.066, 11.608], [0.571, 7.324, 5.445], [4.574, 1.642, 6.262], [4.758, 7.742, 8.283], [4.246, 2.701, 11.76], [9.364, 1.622, 10.098], [5.882, 0.282, 9.814], [4.666, 1.346, 12.462], [0.358, 5.767, 5.884], [0.703, 3.414, 9.475], [0.96, 9.072, 10.178], [5.62, 6.753, 7.346], [9.351, 6.058, 8.409], [1.378, 5.797, 9.794], [9.24, 5.016, 9.628], [4.083, 9.208, 5.868], [3.803, 5.4, 10.378], [0.884, 5.366, 13.042], [9.804, 0.37, 7.102], [9.609, 7.445, 9.192], [4.896, 7.964, 5.144], [0.142, 5.61, 7.504], [4.504, 1.344, 7.867], [8.076, 1.984, 12.485], [2.452, 5.492, 12.722], [0.369, 1.413, 7.807], [4.37, 0.25, 5.445], [3.937, 5.558, 12.028], [9.456, 5.36, 5.148], [9.077, 0.574, 14.443], [3.315, 7.041, 8.45], [2.248, 9.227, 11.166], [7.964, 1.766, 14.107], [8.207, 6.273, 7.295], [3.06, 4.377, 6.203], [7.349, 2.369, 6.892], [4.669, 10.426, 18.695], [9.931, 5.146, 22.8], [6.435, 7.953, 22.855], [8.191, 10.384, 18.634], [1.185, 9.104, 22.424], [9.933, 10.396, 22.801], [8.182, 3.854, 22.429], [7.933, 7.603, 16.919], [1.183, 7.635, 21.034], [1.182, 5.11, 20.842], [2.932, 5.147, 22.795], [9.64, 9.03, 18.459], [7.844, 10.47, 16.752], [2.933, 1.271, 21.325], [0.755, 2.939, 17.378], [8.185, 9.104, 22.428], [6.43, 2.704, 22.856], [6.432, 1.268, 21.331], [1.183, 3.855, 22.424], [8.181, 2.383, 21.042], [10.086, 3.718, 19.362], [2.934, 6.521, 21.326], [8.412, 4.668, 18.751], [4.692, 10.36, 20.843], [9.207, 5.177, 16.951], [2.934, 7.957, 22.851], [4.688, 5.111, 20.844], [4.684, 3.854, 22.426], [2.85, 0.64, 19.221], [3.218, 3.659, 18.263], [1.025, 10.029, 18.746], [8.184, 7.634, 21.04], [6.061, 9.065, 11.829], [3.323, 0.998, 14.677], [8.182, 5.107, 20.845], [2.879, 7.19, 17.284], [1.436, 4.521, 18.738], [10.057, 7.166, 17.458], [4.686, 7.635, 21.037], [9.931, 1.268, 21.328], [1.42, 0.11, 16.936], [6.413, 3.82, 18.566], [1.252, 5.804, 17.214], [6.506, 9.141, 18.827], [8.182, 10.358, 20.846], [5.12, 0.056, 15.21], [6.432, 5.145, 22.803], [10.009, 0.998, 19.138], [8.451, 2.632, 17.889], [2.974, 6.09, 19.187], [1.182, 10.36, 20.842], [8.553, 9.227, 15.349], [9.936, 7.956, 22.852], [2.296, 1.641, 16.278], [4.687, 9.104, 22.426], [1.181, 2.383, 21.034], [10.098, 3.674, 15.735], [4.373, 0.88, 16.965], [6.442, 1.185, 19.104], [9.745, 6.292, 19.236], [6.434, 6.518, 21.329], [4.684, 2.385, 21.036], [9.932, 6.519, 21.327], [6.434, 10.394, 22.804], [2.934, 10.397, 22.794], [6.542, 1.233, 14.6], [2.931, 2.707, 22.85], [1.368, 8.154, 18.148], [4.734, 4.914, 18.741], [0.747, 2.003, 15.02], [9.934, 2.706, 22.853], [4.121, 8.585, 18.142], [10.221, 8.08, 15.598], [8.466, 3.097, 14.851], [0.195, 6.822, 13.275], [4.385, 9.48, 13.672], [3.675, 0.362, 13.159], [0.641, 4.639, 14.455], [4.784, 6.225, 17.145], [9.959, 2.444, 18.428], [7.587, 8.745, 13.808], [0.13, 0.857, 14.111], [1.251, 8.184, 14.099], [0.772, 9.928, 14.08], [5.032, 8.305, 12.847], [6.986, 2.438, 18.332], [7.525, 9.279, 12.378], [6.154, 7.723, 17.582], [2.528, 7.7, 15.387], [5.727, 8.827, 16.099], [6.444, 6.355, 19.111]]}, "structure_after_r2SCAN": {"cell_angstrom": [10.5, 10.5, 28.0], "elements": "Si Si Si O O O O O Si O O O O O O O O O Si O Si O O O Si O O O O O Si O Si O O Si Si O Si Si Si O O O Si O O O Si O O Si O Si Si O O O O O O O O Si O O O Si Si O Si Si Hf O O Hf Hf O Hf O O O O O O Hf O Hf O Hf Hf O O Hf Hf O O O O Hf O O Hf O O O O Hf Hf Hf O Hf O O O O O Hf O O O O O Hf O Hf Hf O Hf O O O Hf O Hf O O O O O Hf O O O O O O O Be O O Be O Be Ta O Be Be Be Ta O O O", "tags": "1010001100100101101101001010101101011000111101100110110100011001010110001221222122211212222212121222111211211122111121211121212211112222212111211111111111111111111", "positions_angstrom": [[5.382, 9.366, 10.432], [5.356, 6.507, 5.763], [5.493, 1.65, 9.107], [4.18, 5.397, 5.602], [1.628, 4.806, 5.531], [1.114, 8.47, 7.697], [4.74, 2.536, 10.215], [4.78, 4.003, 12.376], [8.049, 5.33, 5.975], [6.78, 2.412, 8.428], [8.709, 9.962, 11.624], [6.089, 2.103, 5.911], [2.906, 4.525, 7.826], [2.623, 2.619, 11.978], [0.042, 10.028, 5.898], [0.167, 1.243, 12.431], [4.824, 6.718, 12.462], [6.75, 5.894, 5.17], [2.885, 5.601, 9.08], [3.737, 9.268, 10.533], [1.043, 8.726, 6.105], [5.709, 8.082, 9.509], [2.514, 9.02, 5.546], [9.442, 9.755, 8.231], [0.341, 1.867, 9.333], [4.476, 9.098, 7.449], [2.19, 8.072, 12.384], [7.927, 3.803, 6.483], [2.368, -0.003, 12.244], [8.487, 1.21, 6.68], [0.286, 4.671, 10.166], [1.513, 1.117, 10.148], [0.017, 8.71, 8.855], [0.239, 4.356, 11.741], [3.513, 2.834, 5.889], [1.664, 1.373, 11.727], [9.138, 0.985, 11.63], [0.571, 7.324, 5.445], [4.574, 1.642, 6.262], [4.758, 7.742, 8.283], [4.309, 2.561, 11.797], [9.453, 1.604, 10.154], [5.918, 0.234, 9.784], [4.724, 1.194, 12.474], [0.358, 5.767, 5.884], [0.76, 3.391, 9.348], [0.984, 9.047, 10.189], [5.62, 6.753, 7.346], [9.351, 6.058, 8.409], [1.422, 5.773, 9.805], [9.284, 5.004, 9.627], [4.083, 9.208, 5.868], [3.875, 5.316, 10.331], [1.03, 5.057, 12.967], [9.804, 0.37, 7.102], [9.612, 7.443, 9.194], [4.896, 7.964, 5.144], [0.142, 5.61, 7.504], [4.504, 1.344, 7.867], [8.081, 1.847, 12.511], [2.576, 5.354, 12.678], [0.369, 1.413, 7.807], [4.37, 0.25, 5.445], [4.057, 5.421, 11.972], [9.456, 5.36, 5.148], [9.164, 0.513, 14.438], [3.315, 7.041, 8.45], [2.266, 9.149, 11.201], [8.005, 1.646, 14.143], [8.207, 6.273, 7.295], [3.06, 4.377, 6.203], [7.349, 2.369, 6.892], [4.809, 9.685, 18.651], [10.076, 4.406, 22.737], [6.58, 7.212, 22.792], [8.334, 9.674, 18.579], [1.33, 8.364, 22.361], [10.078, 9.655, 22.738], [8.327, 3.113, 22.366], [8.039, 6.91, 16.9], [1.328, 6.894, 20.971], [1.327, 4.369, 20.779], [3.077, 4.406, 22.732], [9.778, 8.332, 18.492], [8.144, 9.818, 16.656], [3.078, 0.53, 21.262], [0.815, 2.362, 17.369], [8.33, 8.362, 22.366], [6.575, 1.963, 22.793], [6.577, 0.526, 21.268], [1.328, 3.114, 22.361], [8.326, 1.642, 20.979], [10.161, 3.03, 19.352], [3.079, 5.78, 21.263], [8.483, 3.972, 18.69], [4.836, 9.619, 20.78], [9.315, 4.576, 16.953], [3.079, 7.216, 22.788], [4.834, 4.37, 20.781], [4.828, 3.113, 22.363], [3.003, -0.042, 19.185], [3.26, 2.977, 18.051], [1.185, 9.389, 18.668], [8.329, 6.893, 20.977], [6.144, 8.992, 11.805], [3.56, 0.709, 14.788], [8.327, 4.366, 20.782], [2.984, 6.547, 17.166], [1.435, 3.935, 18.673], [10.121, 6.557, 17.396], [4.831, 6.894, 20.974], [10.076, 0.527, 21.265], [1.572, -0.334, 16.933], [6.458, 3.101, 18.507], [1.35, 5.16, 17.061], [6.653, 8.436, 18.77], [8.327, 9.617, 20.783], [5.35, -0.354, 15.254], [6.578, 4.404, 22.74], [10.14, 0.324, 19.065], [8.532, 1.977, 17.869], [3.072, 5.371, 19.101], [1.326, 9.619, 20.779], [9.041, 9.048, 15.087], [10.081, 7.215, 22.789], [2.549, 1.243, 16.427], [4.832, 8.364, 22.363], [1.326, 1.642, 20.972], [10.36, 3.271, 15.668], [4.547, 0.31, 17.024], [6.602, 0.461, 19.056], [10.018, 5.559, 19.171], [6.58, 5.777, 21.266], [4.829, 1.644, 20.973], [10.077, 5.778, 21.264], [6.579, 9.654, 22.742], [3.08, 9.656, 22.731], [6.628, 1.074, 14.726], [3.076, 1.966, 22.787], [1.49, 7.533, 18.007], [4.827, 4.245, 18.621], [1.012, 1.628, 15.003], [10.078, 1.965, 22.79], [4.175, 7.884, 18.146], [10.386, 7.521, 15.58], [8.621, 2.952, 14.84], [0.313, 6.502, 13.231], [4.51, 9.267, 13.676], [3.81, 0.208, 13.264], [0.82, 4.263, 14.332], [4.895, 5.577, 17.048], [10.045, 1.793, 18.378], [7.723, 8.663, 13.794], [0.236, 0.614, 14.096], [1.346, 7.808, 14.101], [0.446, 9.481, 14.162], [5.136, 8.155, 12.781], [7.079, 1.738, 18.298], [7.597, 9.197, 12.352], [6.29, 7.069, 17.466], [2.658, 7.24, 15.308], [5.776, 8.333, 16.15], [6.558, 5.634, 19.032]]}, "run_times": ["melt and quench of 2 cells with the learned potential PET-MAD, 64 runs (163 atoms): 3,108 to 7,064 s each on 4 vCPUs (AMD EPYC).", "r²SCAN relaxation, 128 runs (163 atoms): 104 to 1,560 s each on 16 vCPUs (AMD EPYC, Intel Xeon).", "HSE06 single point, 4 runs (163 atoms): 369 to 661 s each on 16 vCPUs (AMD EPYC, Intel Xeon)."]}